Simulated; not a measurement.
{"formula": "Ti6Ga2Al", "space_group": "P-62m", "property": "plasma frequency and Fermi velocity", "method": {"name": "r²SCAN", "program": "The DFT code and BoltzTraP2 26.3.1", "known_error": "In our tests on 28 metals, its plasma frequencies missed the measured ones by 13% in the median and were mostly too high, most of all in the magnets Fe and FeSn, at 1.7 and 2.6 times the measured."}, "notes": ["BoltzTraP2 interpolated the bands from 168 irreducible k-points. The sums over the Fermi surface are at 300 K, without spin–orbit coupling. The plasma frequency is Drude's, unscreened. All electrons are taken to have one mean free path λ, which isn't calculated. Correlations that make electrons heavier are left out.", "These are the figures of the magnetic order that is given, and can change much with that order."], "caution": "The crystal's structure or ground state is in some doubt; see the notes after the results.", "structure": {"cell": {"a": 7.357, "c": 3.218}, "sites": [["Ti", "3f", 0.2835, 0, 0], ["Ti", "3g", 0.614, 0, 0.5], ["Ga", "2c", "1/3", "2/3", 0], ["Al", "1b", 0, 0, 0.5]], "relaxed_in": "r²SCAN", "starting_structure": "a calculated one from the Alexandria database"}, "values": {"plasma_frequency_eV": 2.35, "rms_fermi_velocity_1e5_m_per_s": 2.12, "resistivity_times_mean_free_path_1e-16_ohm_m2": 20.0, "lowest_plasma_frequency_eV": 1.47, "highest_plasma_frequency_eV": 3.5, "resistivity_times_mean_free_path_along_best_axis_1e-16_ohm_m2": 9.69, "resistivity_times_mean_free_path_along_worst_axis_1e-16_ohm_m2": 42.7}, "ground_state": {"method": "r²SCAN", "program": "dft", "energy_above_hull_meV_per_atom": 85, "magnetic_order": "antiferromagnetic"}, "notes_on_the_results": {"notes": ["The plasma frequency is 1.47 eV in the ab plane and 3.50 along c, with a root mean square of 2.35. On their own k-mesh, these sums have 0.79 states per eV and atom at the Fermi level.", "The resistivity times λ is 42.7 × 10⁻¹⁶ Ω m² in the ab plane and 9.69 along c, with a harmonic mean of 20.0.", "The remaining notes are on the crystal's structure and ground state.", "Only some starts reach its moments, and DFT often gives such a metal moments that the real one lacks, so this one's may not be real."]}, "run_times": {"this_property": ["r²SCAN single point with band energies, 5 runs (18 atoms, 392 k-points, spin-polarised): from 34 s (bands at 32 k-points) to 2.0 min (bands at 320 k-points) on 16 vCPUs (AMD EPYC), summing to 6.7 min.", "BoltzTraP2, band interpolation and Boltzmann transport, 3 runs (18 atoms): from 6 s (22 bands, 32 irreducible k-points) to 8 s (24 bands, 168 irreducible k-points) on 4 vCPUs (AMD EPYC), summing to 20 s.", "Together these used 1.8 vCPU-hours."]}}